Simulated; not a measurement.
{"property": "core-level binding energies and their shifts (XPS)", "surface": "bare bixbyite In₂O₃(111)", "species": "MoO2Cl2 (dichlorodioxomolybdenum), after a reaction on the surface. It is split into ClMoO2 (bonded to the surface's In and O) and Cl (bonded to the surface's In). Within the adsorbate 1 Mo–Cl bond opened. Within the slab 3 In–O bonds opened and 1 In–O bond formed.", "structure_from": "r²SCAN+rVV10 in our DFT code relaxed it, after a search with a learned potential. That search was for the whole adsorbate and met this product on the way, so other products may lie lower, and the barrier to it wasn't calculated. In that functional it lies at -3.65 eV from the clean slab and the free adsorbate.", "series": ["Core levels of the products of the adsorption of compounds of Mo on bare bixbyite In₂O₃(111), changing the ligands", "Core levels of the products of the adsorption of MoO2Cl2 on bare oxides, changing the oxide", "Core levels of the products of the adsorption of MoO2Cl2 on bixbyite In₂O₃(111), changing how the surface is ended"], "slab": "The slab was cut from the bulk crystal, with 3 trilayers, of which the lowest is held. Its back is bare and relaxed. Here its cell has 74 O, 48 In, Mo and 2 Cl in all, on 1.78 nm², which makes 0.56 of the added species per nm².", "definition": "A binding energy is the energy that takes one electron out of that atom's core shell, with the other electrons relaxed and the nuclei held, as in the main line of an X-ray photoelectron spectrum (XPS). It counts from the clean face's vacuum level, with the substrate's own lines held where they are on the clean face, as spectra are aligned in practice. A measured spectrum counts from the sample's Fermi level, and so lies several eV lower, so it's the distances between the lines here, the substrate's included, that compare with one. A shift is this line less the other, so that a positive one is a higher binding energy. Its initial-state part is the change in the depth of the shell's Kohn–Sham level without a hole, and its final-state part is the rest, which is negative where the hole is better screened. Satellites, multiplets and vibrations are left out.", "method": "Plane-wave PAW DFT in VASP 6.6.1, in r²SCAN, HSE06 and PBEsol, all on that one structure, with a cutoff of 450 eV, real-space projectors, Gaussian smearing of 0.05 eV, the Γ point, and the Coulomb kernel cut off across the vacuum. The PAW files are O, In_d, Mo_sv and Cl_GW. Each energy is the difference of two self-consistent total energies, with and without the hole (ΔSCF). The hole is spherical and has no spin, and the rest of the core is frozen. The runs have no spin. The electron leaves the slab. Our own classical correction turns the thin slab, with a hole in every cell, into a thick solid with one hole. It treats the hole as a charge in a layered dielectric (after Komsa and Pasquarello, Phys. Rev. Lett. 110, 095505, 2013), whose permittivity is the slab's own answer to a field in r²SCAN. With a hole the bands' fillings are held, with few or no empty bands, so VASP's warnings of too few bands and of their order are expected. The energy is minimised until a step gains under 3 meV, or for at most 16 steps (twice, if those still gain over 30), in PBEsol from the ground state's orbitals, and then in each other functional from the last one's. That aims at the state which grows out of the ground state, though where the hole pulls an empty level down, electrons can drift into it. Charges are Bader's, from critic2, and count the hole's own. They're only a rough guide to a shift, since a hole makes its atom's basin swell, and the border between two atoms of one element moves easily. So a species' gain of Bader electrons overstates what the hole draws from the slab, most of all where its atom is bonded to the surface. A bond here is a distance within about 0.4 Å of the sum of two covalent radii.", "scale": "", "known_errors": "Our lab check was on OH, water and small molecules on oxides, half of them on TiO₂. r²SCAN missed 14 measured shifts between two lines of one element in one sample by 0.30 eV on average, or 11% of their mean size (HSE06 by 0.31 eV and PBEsol by 0.29 eV), and by 1.1 at most, and had the right sign in 14 of the 14 of 0.2 eV or more. It missed 4 distances between lines of unlike elements by 0.34 eV on average, or 0.16% (HSE06 by 0.26 eV and PBEsol by 0.53 eV), and by 0.5 at most. That met our own marks. It had no case like this one, with such a species on this sort of substrate, so these values' errors may be larger. A transition metal's own line in a compound is less sure: r²SCAN missed 6 measured shifts of Ti, Cr, Fe and Co between gases by 0.45 eV on average, or 18% (HSE06 by 0.30 eV). The scale of Mo and In is set in a metallic crystal, and carries over to other materials less well. On such scales r²SCAN's binding energies of gases were off from measurements by -0.1 to +0.1 eV for Sn, -1.2 to -0.3 eV for Ti, -1.1 to -0.3 eV for Cr, +0.3 to +0.4 eV for Fe and +0.2 to +0.9 eV for Co (at most 0.3%), and no other element was tested. A distance between such a line and another element's has that error too, and shifts between like compounds should be surer. On the molecules by which we chose the PAW files, r²SCAN's shifts differed on average from those of all-electron PySCF, whose whole core relaxes, by 0.17 eV for Mo (3%; 4 molecules; 0.04 eV in the final-state part alone), 0.09 eV for Cl (3%; 7 molecules; 0.03 eV in the final-state part alone), 0.03 eV for O (2%; 8 molecules; 0.05 eV in the final-state part alone) and 0.04 eV for In (2%; 3 molecules; 0.08 eV in the final-state part alone). In tests on a few insulators and semiconductors, a line moved by 0.03 eV on average and 0.16 at most with the holes twice as far apart, at the same coverage (21 holes, in PBEsol); by 0.03 eV on average and 0.10 at most with a thicker slab (9 holes, in PBEsol); by 0.01 eV on average and 0.08 at most with a finer k-mesh (15 holes, in PBEsol); by 0.03 eV on average and 0.13 at most with a cutoff of 600 eV and exact projectors (9 holes, in r²SCAN). Between our thin slabs of one compound, the distance of the substrate's own lines from each other varies by up to about 0.4 eV (0.7 in SrTiO₃). No shift of a surface species from a free molecule was checked against measurements, and such a one also has the error of the face's vacuum level. The lines are for this coverage, and include the field of the species in the other cells. In three PBEsol tests outside metals, a quarter of the coverage moved a line by 0.14 to 0.37 eV, or 14 to 27% of the species' change to the vacuum level. A line also depends on its structure: bonds 0.02 Å shorter moved one molecule's Hf 4f by 0.22 eV.", "not_calculated": "The lines of 1 further sort of atom in or beside the species.", "substrate": {"about": "Its own lines are of a hole on one atom near the clean slab's middle, which is only 4 Å under its outermost atoms, moved by their initial-state shifts to the mean of that element's atoms there.", "binding_energy_eV": {"In 3d5/2": {"r²SCAN": 449.37, "HSE06": 449.38, "PBEsol": 449.3}, "O 1s": {"r²SCAN": 534.94, "HSE06": 534.9, "PBEsol": 535.11}}, "standard_deviation_of_those_atoms'_levels_in_r²SCAN_eV": {"In": 0.1, "O": 0.14}, "electronic_permittivity_in_the_slab's_middle_in_r²SCAN": 4.5, "change_of_the_vacuum_level_from_the_clean_face's_in_r²SCAN_eV": 0.12}, "lines": [{"line": "Mo 3d5/2", "atom": "Mo1", "which_is": "Mo in ClMoO2, bonded to 2 O and Cl, and to O of the surface", "atoms_like_it_with_itself": 1, "bond_lengths_ang": {"O": [1.74, 1.74], "Cl": [2.25], "surface O": [1.74]}, "height_over_the_clean_face's_outermost_heavy_atom_ang": 1.6, "doubt": "Its energy was slow to settle, probably as electrons drifted into a level that the hole pulls down. So every functional's value may include some or all of that transfer, and a measured line may be split, or lie higher. The functionals differ by over 1 eV, which is far more than usual.", "binding_energy_eV": {"r²SCAN": 237.78, "HSE06": 238.62, "PBEsol": 237.26}, "shifts": [{"from": "free MoO2Cl2's Mo bonded to 2 O and 2 Cl", "eV": {"r²SCAN": -1.84, "HSE06": -1.65, "PBEsol": -1.88}, "initial-state_part_in_r²SCAN_eV": -0.15, "final-state_part_in_r²SCAN_eV": -1.69}], "in_r²SCAN": {"bader_charge_without_and_with_the_hole_e": [2.58, 2.26], "species'_gain_of_bader_electrons_with_the_hole": 0.6, "correction_for_the_hole's_images_already_included_eV": 1.9}}, {"line": "Cl 2p3/2", "atom": "Cl2", "which_is": "Cl, bonded to 3 In of the surface", "atoms_like_it_with_itself": 1, "bond_lengths_ang": {"surface In": [2.59, 2.73, 2.81]}, "height_over_the_clean_face's_outermost_heavy_atom_ang": 0.7, "binding_energy_eV": {"r²SCAN": 204.31, "HSE06": 204.31, "PBEsol": 204.3}, "shifts": [{"from": "free MoO2Cl2's Cl bonded to Mo", "eV": {"r²SCAN": -2.23, "HSE06": -2.28, "PBEsol": -2.27}, "initial-state_part_in_r²SCAN_eV": -0.7, "final-state_part_in_r²SCAN_eV": -1.53}], "in_r²SCAN": {"bader_charge_without_and_with_the_hole_e": [-0.63, 0.04], "species'_gain_of_bader_electrons_with_the_hole": 0.3, "correction_for_the_hole's_images_already_included_eV": 1.8}}, {"line": "O 1s", "atom": "O3", "which_is": "O in ClMoO2, bonded to Mo, and to In of the surface", "atoms_like_it_with_itself": 2, "bond_lengths_ang": {"Mo": [1.74], "surface In": [2.31]}, "height_over_the_clean_face's_outermost_heavy_atom_ang": 0.9, "binding_energy_eV": {"r²SCAN": 536.48, "HSE06": 536.51, "PBEsol": 536.51}, "shifts": [{"from": "the substrate's own line", "eV": {"r²SCAN": 1.54, "HSE06": 1.61, "PBEsol": 1.4}, "initial-state_part_in_r²SCAN_eV": 1.28, "final-state_part_in_r²SCAN_eV": 0.26}, {"from": "free MoO2Cl2's O bonded to Mo", "eV": {"r²SCAN": -1.92, "HSE06": -1.93, "PBEsol": -1.96}, "initial-state_part_in_r²SCAN_eV": -0.55, "final-state_part_in_r²SCAN_eV": -1.37}], "in_r²SCAN": {"bader_charge_without_and_with_the_hole_e": [-0.95, -0.62], "species'_gain_of_bader_electrons_with_the_hole": 0.35, "correction_for_the_hole's_images_already_included_eV": 1.94}}, {"line": "Cl 2p3/2", "atom": "Cl4", "which_is": "Cl in ClMoO2, bonded to Mo", "atoms_like_it_with_itself": 1, "bond_lengths_ang": {"Mo": [2.25]}, "height_over_the_clean_face's_outermost_heavy_atom_ang": 3.8, "binding_energy_eV": {"r²SCAN": 205.2, "HSE06": 205.31, "PBEsol": 205.15}, "shifts": [{"from": "free MoO2Cl2's Cl bonded to Mo", "eV": {"r²SCAN": -1.34, "HSE06": -1.28, "PBEsol": -1.41}, "initial-state_part_in_r²SCAN_eV": -0.28, "final-state_part_in_r²SCAN_eV": -1.06}], "in_r²SCAN": {"bader_charge_without_and_with_the_hole_e": [-0.48, 0.14], "species'_gain_of_bader_electrons_with_the_hole": 0.29, "correction_for_the_hole's_images_already_included_eV": 2.15}}, {"line": "In 3d5/2", "atom": "In5", "which_is": "surface In bonded to 5 O, and to Cl of the species", "atoms_like_it_with_itself": 2, "bond_lengths_ang": {"O": [2.11, 2.13, 2.17, 2.19, 2.22], "species Cl": [2.73]}, "height_over_the_clean_face's_outermost_heavy_atom_ang": -0.9, "binding_energy_eV": {"r²SCAN": 449.38, "HSE06": 449.39, "PBEsol": 449.33}, "shifts": [{"from": "the substrate's own line", "eV": {"r²SCAN": 0.01, "HSE06": 0.01, "PBEsol": 0.04}, "initial-state_part_in_r²SCAN_eV": -0.09, "final-state_part_in_r²SCAN_eV": 0.1}], "in_r²SCAN": {"bader_charge_without_and_with_the_hole_e": [1.89, 2.32], "range_of_the_like_atoms'_initial-state_shifts_from_this_one_eV": [0.0, 0.24], "correction_for_the_hole's_images_already_included_eV": 1.7}}, {"line": "O 1s", "atom": "O6", "which_is": "surface O bonded to In, and to Mo of the species", "atoms_like_it_with_itself": 1, "bond_lengths_ang": {"In": [2.29], "species Mo": [1.74]}, "height_over_the_clean_face's_outermost_heavy_atom_ang": 1.0, "binding_energy_eV": {"r²SCAN": 536.49, "HSE06": 536.53, "PBEsol": 536.52}, "shifts": [{"from": "the substrate's own line", "eV": {"r²SCAN": 1.55, "HSE06": 1.63, "PBEsol": 1.42}, "initial-state_part_in_r²SCAN_eV": 1.27, "final-state_part_in_r²SCAN_eV": 0.28}], "in_r²SCAN": {"bader_charge_without_and_with_the_hole_e": [-0.95, -0.62], "correction_for_the_hole's_images_already_included_eV": 1.95}}, {"line": "In 3d5/2", "atom": "In7", "which_is": "surface In bonded to 5 O, and to O of the species", "atoms_like_it_with_itself": 2, "bond_lengths_ang": {"O": [2.1, 2.12, 2.2, 2.21, 2.23], "species O": [2.31]}, "height_over_the_clean_face's_outermost_heavy_atom_ang": -1.3, "binding_energy_eV": {"r²SCAN": 449.48, "HSE06": 449.49, "PBEsol": 449.42}, "shifts": [{"from": "the substrate's own line", "eV": {"r²SCAN": 0.12, "HSE06": 0.11, "PBEsol": 0.12}, "initial-state_part_in_r²SCAN_eV": 0.03, "final-state_part_in_r²SCAN_eV": 0.09}], "in_r²SCAN": {"bader_charge_without_and_with_the_hole_e": [1.94, 2.38], "range_of_the_like_atoms'_initial-state_shifts_from_this_one_eV": [0.0, 0.12], "correction_for_the_hole's_images_already_included_eV": 1.7}}, {"line": "In 3d5/2", "atom": "In8", "which_is": "surface In bonded to 4 O, and to Cl of the species", "atoms_like_it_with_itself": 1, "bond_lengths_ang": {"O": [2.08, 2.12, 2.12, 2.12], "species Cl": [2.59]}, "height_over_the_clean_face's_outermost_heavy_atom_ang": -1.0, "binding_energy_eV": {"r²SCAN": 449.92, "HSE06": 449.97, "PBEsol": 449.84}, "shifts": [{"from": "the substrate's own line", "eV": {"r²SCAN": 0.56, "HSE06": 0.58, "PBEsol": 0.55}, "initial-state_part_in_r²SCAN_eV": 0.49, "final-state_part_in_r²SCAN_eV": 0.07}], "in_r²SCAN": {"bader_charge_without_and_with_the_hole_e": [1.84, 2.25], "correction_for_the_hole's_images_already_included_eV": 1.69}}], "agreement_of_the_functionals": {"shifts_whose_sign_they_agree_on": 8, "shifts_whose_sign_they_disagree_on": 0, "other_shifts_within_0.1_eV_of_zero_in_one_or_more": 1, "their_mean_span": "0.11 eV, or 9% of the shifts' mean size"}, "clean_face's_top_atoms'_binding_energies_in_r²SCAN_eV": ["O bonded to 3 In, 0.0 Å deep: 534.11", "In bonded to 6 O, 0.8 Å deep: 448.85", "In bonded to 6 O, 1.1 Å deep: 449.18", "In bonded to 5 O, 0.9 Å deep: 449.55", "O bonded to 4 In, 1.8 Å deep: 534.76", "O bonded to 3 In, 0.4 Å deep: 534.51", "O bonded to 3 In, 0.5 Å deep: 534.94"], "structure": {"about": "In Å, with z along the outward normal. The atoms with lines are numbered, and the rest of the species and the slab's nearest atoms follow.", "cell_ang": [[14.324, 0.0, 0.0], [-7.162, 12.405, 0.0], [0.0, 0.0, 22.0]], "atoms": ["Mo1 0.00 0.00 0.00", "Cl2 4.99 1.33 -0.87", "O3 -1.44 -0.73 -0.65", "Cl4 -0.04 -0.10 2.25", "In5 6.95 2.34 -2.47", "O6 0.17 1.65 -0.53", "In7 -2.08 -0.47 -2.85", "In8 3.48 2.53 -2.60", "O 1.37 -0.89 -0.61", "O 1.56 3.00 -3.23", "O -2.23 1.53 -2.22", "O 8.54 1.24 -1.62", "O 5.25 3.15 -3.58", "O 3.31 0.55 -3.35", "O -2.24 -2.57 -3.04", "O 3.42 4.55 -1.97", "O 6.93 4.28 -1.59", "O 8.51 3.23 -3.69", "O -1.90 -0.60 -5.03", "O -4.17 -0.06 -3.43", "O 6.73 0.44 -3.59", "O 0.05 0.15 -3.07", "In 1.77 -1.05 -2.81", "In -0.40 2.37 -2.62", "In 5.06 -0.70 -2.80", "O 3.56 -1.97 -2.16", "In 8.67 5.04 -2.53", "In 10.19 2.14 -2.72", "O -0.48 4.47 -2.06", "In 8.32 -0.64 -2.55", "In -3.88 0.19 -5.54", "In 5.33 5.25 -2.65", "O 1.25 -3.19 -2.98"]}, "run_times": ["the ground state of a slab in VASP, in PBEsol and then r²SCAN and then HSE06, with its answer to a field (125 atoms): 3,632 s on 16 vCPUs (AMD EPYC).", "a core hole of a slab in VASP, in PBEsol and then r²SCAN and then HSE06, 8 runs (125 atoms): 2,275 to 3,329 s each on 16 vCPUs (AMD EPYC, Intel Xeon)."]}